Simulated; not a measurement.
{"formula": "ScHfCoCu", "space_group": "F-43m", "property": "relaxed structure and formation energy", "method": {"name": "r²SCAN", "program": "dft", "known_error": "On magnetic metals in our tests, it missed measured formation enthalpies by 0.08 eV per atom and volumes by 2% on average. Its competing phases and elements may have used any of our builds. Put on one zero, their energies agreed within 0.13 meV per atom in nine of ten, but about one magnetic run in fifty ended in another state."}, "notes": ["A learned potential took the relaxation's first steps, and DFT finished it. No distortion of lower symmetry was looked for, except any that an order of spins or orbitals brings, so the crystal may be unstable against one.", "The values with spin–orbit coupling rest on a further run, with no atom moved and the spins started along c. All the others leave it out.", "The hull is built from a list of measured and predicted phases of these elements, in the same method. Most of those were relaxed by a learned potential and then loosely by DFT, which in a few left the potential's cell as it was.", "In our tests the cohesive energies of 22 transition metals missed by 0.4 eV per atom on average, and a compound carries its elements' errors in proportion.", "The states at the Fermi level are averaged over about 0.1 eV.", "Our list of phases has no other structure of this formula, so none was compared.", "r²SCAN puts the magnetic metals Cr, Fe and Co too low in energy beside many of their compounds, so one that has been made can seem unstable, most of all where that element is among its competing phases. In our tests, the formation energies of CoSb, Co₂P, Zr₂Co, HfCo₂, FeGe, FeSi and Cr₃Si lay about 0.1 to 0.2 eV per atom above measured ones, but those of Pt's alloys with Cr or Fe (CrPt₃, FePt, FePt₃ and Fe₃Pt) lay about as far below.", "r²SCAN can give a metal moments that are too large, or that the real one lacks, and can choose the wrong order."], "values": {"formation_energy_eV_per_atom": -0.251, "energy_above_hull_meV_per_atom": 90, "cohesive_energy_eV_per_atom": 5.0, "band_gap_eV": 0.0, "states_at_fermi_level_per_eV_per_atom": 0.52, "unenhanced_sommerfeld_coefficient_mJ_per_K2_per_mol_of_atoms": 1.23, "density_g_per_cm3": 8.86, "volume_Å3_per_atom": 16.21, "magnetic_order": "ferromagnetic", "kind_of_order_is_decided_in_this_method": true, "net_moment_μB_per_formula_unit": 0.5, "formation_energy_with_spin_orbit_eV_per_atom": -0.255, "band_gap_with_spin_orbit_eV": 0.0, "states_at_fermi_level_with_spin_orbit_per_eV_per_atom": 0.52, "dimensions_of_bonding": 3, "is_polar": false, "nearest_neighbours_Å": {"Hf–Co": 2.76, "Sc–Co": 2.76, "Sc–Cu": 2.76}, "neighbours": {"Sc": "4 Co at 2.76 Å, 4 Cu at 2.76 Å and 6 Hf at 3.19 Å", "Hf": "4 Co at 2.76 Å, 4 Cu at 2.76 Å and 6 Sc at 3.19 Å", "Co": "4 Hf at 2.76 Å, 4 Sc at 2.76 Å and 6 Cu at 3.19 Å", "Cu": "4 Sc at 2.76 Å, 4 Hf at 2.76 Å and 6 Co at 3.19 Å"}, "lowest_mixture_of_other_formulas": [{"formula": "HfCo", "space_group": "Pm-3m", "share_of_atoms": 0.5, "formation_energy_eV_per_atom": -0.412, "structure_is_from": "the Materials Project"}, {"formula": "ScCu", "space_group": "Pm-3m", "share_of_atoms": 0.5, "formation_energy_eV_per_atom": -0.27, "structure_is_from": "the Materials Project"}], "energy_above_that_mixture_meV_per_atom": 90}, "structure": {"cell": {"a": 6.378}, "sites": [["Sc", "4a", 0, 0, 0], ["Hf", "4b", 0.5, 0.5, 0.5], ["Co", "4c", 0.25, 0.25, 0.25], ["Cu", "4d", 0.75, 0.75, 0.75]], "relaxed_in": "r²SCAN", "before_relaxation": {"source": "a calculated one from the Alexandria database", "space_group": "F-43m", "cell": {"a": 6.375}, "sites": [["Sc", "4a", 0, 0, 0], ["Hf", "4b", 0.5, 0.5, 0.5], ["Co", "4c", 0.25, 0.25, 0.25], ["Cu", "4d", 0.75, 0.75, 0.75]]}}, "notes_on_the_results": {"notes": ["The formation energy is relative to hcp Sc (ferromagnetic in r²SCAN, unlike the real metal; the moments lower that metal by about 40 meV per Sc atom), hcp Hf, ferromagnetic fcc Co (lower in r²SCAN than its usual form) and fcc Cu."]}, "run_times": {"relaxation_and_ground_state": ["The learned potential PET-OMat, first guess at the structure, which DFT may not use (4 atoms): 7 s on 4 vCPUs (AMD EPYC).", "r²SCAN single point, 7 runs: from 6 s (4 atoms, 5×5×5 k-mesh, spin-polarised) to 29 s (8 atoms, 432 k-points, spin-polarised, light settings) on 4 vCPUs (AMD EPYC), summing to 93 s.", "r²SCAN single point, 3 runs (spin-polarised): from 12 s (8 atoms, 864 k-points) to 20 s (16 atoms, 216 k-points, light settings) on 16 vCPUs (AMD EPYC), summing to 51 s.", "r²SCAN relaxation (4 atoms, 9×9×9 k-mesh, spin-polarised, 5 steps): 20 s on 4 vCPUs (AMD EPYC).", "r²SCAN relaxation, 2 runs (spin-polarised, 4 steps): 15 s (4 atoms, 15×15×15 k-mesh) and 21 s (8 atoms, 864 k-points) on 16 vCPUs (AMD EPYC).", "r²SCAN single point with band energies (4 atoms, 15×15×15 k-mesh, bands at 132 k-points, spin-polarised): 45 s on 4 vCPUs (AMD EPYC).", "r²SCAN single point with density of states (4 atoms, 13×13×13 k-mesh, spin-polarised): 23 s on 4 vCPUs (AMD EPYC).", "r²SCAN+SOC single point with density of states (4 atoms, 13×13×13 k-mesh): 47 s on 16 vCPUs (AMD EPYC).", "Together these used 48 vCPU-minutes."]}}